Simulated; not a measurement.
{"formula": "SrMgAl2Ge2", "space_group": "P-3m1", "property": "plasma frequency and Fermi velocity", "method": {"name": "r²SCAN", "program": "The DFT code and BoltzTraP2 26.3.1", "known_error": "In our tests on 28 metals, its plasma frequencies missed the measured ones by 13% in the median and were mostly too high, most of all in the magnets Fe and FeSn, at 1.7 and 2.6 times the measured."}, "notes": ["BoltzTraP2 interpolated the bands from 1385 irreducible k-points. The sums over the Fermi surface are at 300 K, without spin–orbit coupling. The plasma frequency is Drude's, unscreened. All electrons are taken to have one mean free path λ, which isn't calculated. Correlations that make electrons heavier are left out."], "structure": {"cell": {"a": 4.6, "c": 7.072}, "sites": [["Sr", "1a", 0, 0, 0], ["Mg", "1b", 0, 0, 0.5], ["Al", "2d", "1/3", "2/3", 0.3445], ["Ge", "2d", "1/3", "2/3", 0.7175]], "relaxed_in": "r²SCAN", "starting_structure": "a calculated one from the Alexandria database"}, "values": {"plasma_frequency_eV": 5.7, "rms_fermi_velocity_1e5_m_per_s": 9.74, "resistivity_times_mean_free_path_1e-16_ohm_m2": 16.4, "lowest_plasma_frequency_eV": 2.49, "highest_plasma_frequency_eV": 6.76, "resistivity_times_mean_free_path_along_best_axis_1e-16_ohm_m2": 12.2, "resistivity_times_mean_free_path_along_worst_axis_1e-16_ohm_m2": 53.2}, "ground_state": {"method": "r²SCAN", "program": "dft", "energy_above_hull_meV_per_atom": 142, "magnetic_order": "none"}, "notes_on_the_results": {"notes": ["The plasma frequency is 6.76 eV in the ab plane and 2.49 along c, with a root mean square of 5.70. On their own k-mesh, these sums have 0.28 states per eV and atom at the Fermi level.", "The resistivity times λ is 12.2 × 10⁻¹⁶ Ω m² in the ab plane and 53.2 along c, with a harmonic mean of 16.4."]}, "run_times": {"this_property": ["r²SCAN single point with band energies, 2 runs (6 atoms, 450 k-points): 12 s (bands at 80 k-points) and 18 s (bands at 208 k-points) on 4 vCPUs (Intel Xeon).", "r²SCAN single point with band energies, 5 runs (6 atoms, 450 k-points): from 9 s (bands at 320 k-points) to 21 s (bands at 506 k-points) on 16 vCPUs, summing to 64 s.", "BoltzTraP2, band interpolation and Boltzmann transport, 4 runs (6 atoms, 4 bands): from 8 s (80 irreducible k-points) to 21 s (1,385 irreducible k-points) on 4 vCPUs (AMD EPYC), summing to 50 s.", "Together these used 22 vCPU-minutes."]}}